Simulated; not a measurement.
{"step": "CH3O* → HCHO* + H*", "face": "CoSi₂(110)", "about": "Part of a network of reactions for the thermal atomic layer deposition of CoSi2 on itself. The slab was cut from the crystal at rev-vdW-DF2's lattice (a = 5.349 Å), and is 7.6 Å thick, with its lowest 60% of atoms held and Co and Si outermost. In rev-vdW-DF2 its surface energy is 16% above that of the lowest face that was tried, (111), at chemical potentials midway between those of the film's equilibria with its two neighbouring solids. In rev-vdW-DF2's tests of this slab with Cl, CO and an adatom, a finer k-mesh than the energies' moved an energy of adsorption by up to 0.03 eV (1.8%), a wider cell (where the site was the same) by 0.02 eV (1.3%), and more held layers by 0.03 eV (1.8%), where the percentages are of those energies' mean size.", "method": "Plane-wave PAW DFT in our DFT code. rev-vdW-DF2 made the structures and vibrations, from starts that learned potentials proposed, and r²SCAN+rVV10, optB88-vdW and RPBE are single points on those structures. optB88-vdW is close kin to rev-vdW-DF2, so their agreement shows little, and RPBE has no dispersion, so it binds large fragments too weakly. A star marks what is adsorbed. Each fragment is alone in its cell on a clean face, where a film that grows is crowded and rough. Energies are electronic, with no zero-point energy unless they say so. The slab is Co30Si60, with its lowest 54 atoms held, in a cell of 1.21 nm² by 25 Å, with a dipole correction. Its k-mesh is 2×2 shifted for structures and 3×3 shifted for energies, which are extrapolated from a Gaussian smearing of 0.2 eV. Each energy had a search for lower electronic states. rev-vdW-DF2's also tested for a magnet, and the other methods have spin only where it found one. Wavenumbers are with the slab held still, so by the reduced mass the stretch of a bond to one of its atoms is too low, by up to about half where that atom is much the lighter. Reactants and products are each at their lowest found, and apart, from runs that aren't among those timed here. Atoms count as bonded within 1.22 times the sum of their covalent radii plus 0.1 Å, and hollows of different stacking aren't told apart.", "search": "The learned potential PET-MAD began 18 scans and 40 guesses with the bonds half made, and refined the lowest, which it also tried at 24 other places. Another learned potential climbed from 32 copies of the lowest tops. DFT tried 3 of the lowest paths, and a lower one may exist. Moves between sites and conformers are taken to be faster than the step. One calculator jumped between all these structures, which is the likely cause of any warning on its trajectory's energy.", "known_errors": ["Against 15 barriers of small molecules on Ru, Rh, Ir and NiAl, derived from measurements (three are those of functionals that match molecular beams, one of them RPBE), the mean absolute error was 0.41 eV (46% of the mean size) in rev-vdW-DF2, 0.50 (55%) in r²SCAN+rVV10, 0.35 (39%) in optB88-vdW and 0.16 (18%) in RPBE. On average rev-vdW-DF2 put the 7 from the gas 0.56 eV (77%) too low, the 5 splittings on the surface 0.29 eV (31%) too low and the 3 recombinations 0.28 eV (22%) too high. In rev-vdW-DF2, 29 differences between them of over 0.2 eV (0.87 on average) were 58% off, and 86% had the right sign. So rev-vdW-DF2 missed our pass mark (0.2 eV and 25%, with differences under 50% off and 85% right in sign). RPBE met it. Trends between faces are barely tested. No measured case had a halogen, a precursor or a large ligand, or was on Mo or a silicide.", "A random 162 steps were searched again on PET-MAD alone, about three times as hard and from another seed. In rev-vdW-DF2 its top was over 0.1 eV lower (about 14% of a typical barrier) in 24, and that much higher in 11. Only 10 of the lower ones were converged saddles that lead to the products, and those were at most 0.5 eV lower.", "As a test of the program alone, VASP made r²SCAN+rVV10 single points on the same structures for 1099 steps of smaller fragments without spin. Its barriers differed from our DFT code's by a mean 0.004 eV (0.6% of their mean size), and by at most 0.03."], "outcome": "The top is a saddle that was converged on DFT's forces, with a negative curvature along its mode. DFT relaxations from its two sides gave the structures before and after it. Those could stop at 0.05 eV/Å, so either may be a shelf and no true minimum.", "top_above_the_reactants_eV": {"rev-vdW-DF2": 1.3, "r²SCAN+rVV10": 1.27, "optB88-vdW": 1.38, "RPBE": 1.31, "range": "0.11 eV, 8% of their mean size (0.11 eV without RPBE)"}, "reaction_energy_eV": {"rev-vdW-DF2": 0.3, "r²SCAN+rVV10": 0.18, "optB88-vdW": 0.28, "RPBE": 0.33, "range": "0.15 eV, 55% of their mean size (0.12 eV without RPBE)", "signs": "agree"}, "rates": {"about": "By transition-state theory, at kT/h over the highest in free energy of the top and the two sides, with no tunnelling, diffusion or count of equivalent paths. Where two fragments meet, a constant is per site, and is to be multiplied by both coverages. The adsorbate's atoms vibrate harmonically on a rigid slab, with imaginary modes and those under 50 cm⁻¹ raised to that, which understates the entropy of what is loosely bound.", "°C": [200, 300, 400], "forward": {"rev-vdW-DF2_zero_point_change_to_the_top_eV": -0.15, "rev-vdW-DF2_prefactor_over_the_top_at_300_°C_per_s": "4.0e+11", "log10_rate_constant_per_s": {"rev-vdW-DF2": [-0.7, 1.5, 3.0], "r²SCAN+rVV10": [-0.3, 1.8, 3.3], "optB88-vdW": [-1.5, 0.8, 2.4], "RPBE": [-0.7, 1.4, 3.0], "range": [1.2, 1.0, 0.9], "range_without_RPBE": [1.2, 1.0, 0.9]}}, "backward": {"rev-vdW-DF2_zero_point_change_to_the_top_eV": -0.03, "rev-vdW-DF2_prefactor_over_the_top_at_300_°C_per_s": "5.4e+12", "log10_rate_constant_per_s": {"rev-vdW-DF2": [2.4, 4.2, 5.5], "r²SCAN+rVV10": [1.5, 3.5, 4.9], "optB88-vdW": [1.3, 3.4, 4.8], "RPBE": [2.6, 4.4, 5.7], "range": [1.3, 1.0, 0.9], "range_without_RPBE": [1.1, 0.8, 0.7]}}}, "in_rev-vdW-DF2": {"apart": {"CH3O*": "O to 2 Si", "HCHO*": "C to 1 Si; O to 1 Si", "H*": "H to 1 Co and 1 Si"}, "along_the_path": {"before": {"eV_against_the_top_on_the_structures_mesh": -1.32, "parting_C1–H4_Å": 1.1, "bonded": "O to 2 Si"}, "top": {"eV_against_the_top_on_the_structures_mesh": 0.0, "parting_C1–H4_Å": 1.69, "bonded": "C to 1 Co; H to 1 Co and 1 Si; O to 1 Si"}, "after": {"eV_against_the_top_on_the_structures_mesh": -0.05, "parting_C1–H4_Å": 2.05, "bonded": "C to 1 Co and 1 Si; H to 1 Co and 1 Si; O to 1 Si"}}, "at_the_top": {"bonds_to_the_slab_Å": {"C1–Co(s)": [2.14], "H4–Co(s)": [1.56], "H4–Si(s)": [1.75], "O5–Si(s)": [1.7]}, "own_bonds_Å": {"C1–H2": 1.1, "C1–H3": 1.1, "C1–O5": 1.42}, "bader_charge_e": -1.17, "bader_charges_e": {"C1": 0.31, "H2": 0.04, "H3": 0.05, "H4": -0.29, "O5": -1.29}, "work_function_eV": {"clean": 5.09, "with_it": 4.93}, "d_band_centre_of_the_bonded_atoms_when_clean_eV": -1.17, "largest_move_of_a_slab_atom_Å": 0.2, "wavenumbers_cm-1": "405i 155 176 299 429 541 593 834 947 1099 1180 1422 1685 2936 2996", "structure_Å": "C1 0.00 0.00 2.01; H2 -0.69 0.44 2.74; H3 1.01 -0.05 2.44; H4 -0.80 1.15 1.06; O5 -0.49 -1.27 1.61; Co(s) 0.45 0.96 0.15; Si(s) -1.48 2.33 -0.03; Si(s) 0.02 -1.36 -0.02"}}, "run_times": ["a search for a fragment's poses with the learned potential PET-MAD (95 atoms): 196 s on 16 vCPUs (Intel Xeon).", "a search for a step's saddles with the learned potential PET-MAD (95 atoms): 1,921 s on 16 vCPUs (AMD EPYC).", "rev-vdW-DF2 search for a saddle and its ends in our DFT code, with the learned potential PET-MAD choosing the steps, 2 runs (95 atoms): 824 to 1,335 s each on 16 vCPUs (AMD EPYC, Intel Xeon).", "rev-vdW-DF2 relaxation of a slab in our DFT code (90 atoms): 25 s on 16 vCPUs (AMD EPYC).", "rev-vdW-DF2 single point on a slab in our DFT code, with a search for lower electronic states, 3 runs (90 to 95 atoms): 59 to 935 s each on 16 vCPUs (AMD EPYC, Intel Xeon).", "r²SCAN+rVV10 single point on a slab in our DFT code, with a search for lower electronic states, 2 runs (90 to 95 atoms): 132 to 201 s each on 16 vCPUs (AMD EPYC).", "optB88-vdW single point on a slab in our DFT code, with a search for lower electronic states, 2 runs (90 to 95 atoms): 154 s each on 16 vCPUs (Intel Xeon).", "RPBE single point on a slab in our DFT code, with a search for lower electronic states, 2 runs (90 to 95 atoms): 36 to 38 s each on 16 vCPUs (AMD EPYC).", "searches for saddles and their ends with a learned potential, and not DFT (95 atoms): 15 s on one shared H100.", "rev-vdW-DF2 force constants of an adsorbate by finite differences in our DFT code (95 atoms): 1,246 s on 16 vCPUs (Intel Xeon)."]}